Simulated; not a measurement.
{"material": "amorphous SiO₂/largely crystalline HfO₂ with an oxide layer of 75% Ba and 25% La", "family": "dipole layers between amorphous silica and largely crystalline hafnia", "design": {"dopant": "Ba", "codopant": "La", "share": 25}, "added_cations_1e14_per_cm2": {"Ba": 5.44, "La": 1.81}, "method": "Learned potentials made this structure. NEP89 quenched the two films, and PET-MAD relaxed them, and then, with every mass set to 25 u, melted the middle of the stack at 5000 K, held it at 3200 K for 4.5 ps, cooled it to 1400 K in 9 ps and then to 100 K, and relaxed it. r²SCAN at 500 eV (PAW, Γ point, dipole correction) then relaxed it for up to 12 steps, towards 0.12 eV/Å. Atoms tagged 0 stayed where the potentials put them, and those tagged 2 moved as one body. The undoped stacks' and crystalline oxides' values were calculated beforehand in the DFT code, with the same PAW files. A threshold shift is the vacuum step of a blank, which is the same stack with a layer of HfO₂, less this stack's.", "check_against_measurements": "This method missed its check: for six elements, differences between mean shifts were 0.32 V off, where 0.25 was allowed and predicting no change gives 0.44. That supports a large change's direction, and not its size. The other quantities are unchecked. No measured shift was compared for Ba.", "limits": "There is no silicon channel, gate metal or fixed charge, and the layer was put at the interface by hand. The potentials have no explicit long-range electrostatics. PET-MAD's energies favour large dipoles more than r²SCAN's do, so it probably exaggerates differences between layers. The slab's free faces can set its gap. The melt's height is fixed by an assumed volume for each oxide, which the added thickness mostly repeats.", "note": "This is one small glass. Its step scatters from glass to glass by 0.6 to 1.2 V, depending on the layer, so only the mean of many is a prediction. A state's shares are as the DFT code divides it among the atoms, and another division would give other shares.", "zero_of_the_shifts": "The blank only adds HfO₂ to HfO₂, which should shift nothing, yet its vacuum step lies 0.26 ± 0.05 V from that of the stack with no layer, for an unknown cause. So the zero of these shifts is unsure by about that much, and those from the blank were mostly more negative than the measured ones.", "threshold_shift_of_all_cells_V": {"mean": -1.266, "standard_error": 0.076, "cells": 128, "mean_from_the_stack_with_no_layer": -1.001}, "r2SCAN": {"vacuum_step_hafnia_less_silica_eV": -0.522, "slab_gap_eV": 4.404, "highest_filled_state_shares": {"O": 0.95, "Si": 0.04, "Hf": 0.01, "La": 0.0, "Ba": 0.01}, "lowest_empty_state_shares": {"O": 0.4, "Si": 0.0, "Hf": 0.58, "La": 0.01, "Ba": 0.0}, "threshold_shift_V": -1.307, "largest_force_left_eV_per_angstrom": 0.104, "dopants": {"Ba": {"effective_coordination_number": 5.78, "oxygen_bond_angstrom": 2.725, "share_of_its_oxygens_on_Si": 0.63, "share_of_its_oxygens_on_Hf": 0.57}, "La": {"effective_coordination_number": 5.7, "oxygen_bond_angstrom": 2.466, "share_of_its_oxygens_on_Si": 0.38, "share_of_its_oxygens_on_Hf": 0.85}}, "Si_O_Si_bridges": 40, "oxygens_on_one_Si": 16, "O_O_bonds": 0}, "structure_from_the_learned_potentials": {"cell_angstrom": [10.5, 10.5, 29.0], "elements": "O O Si O O Si O O O O Si Si O Si O O Si Si Si O Si O O O Si Si O O O O Si Si O O O O Si O O O O O Si O Si Si O Si O O O O Si O O O O O O O O Si O Si Si Si O O Si O O O O O Hf O O O O O O Hf Hf Hf Hf O Hf Hf O O O O O O O Hf O Hf O O O O O O Hf O Hf Hf O O Hf O Hf O O O O O Hf Hf Hf O O Hf O O O Hf O O O Hf Hf O O Hf O O O O Hf Hf O O La Ba O Ba O O O O Ba O Ba Ba Ba La O O O", "tags": "10011100110111100111001010010100011010000001010000110001011001111111010121122121211112211111222221211221122211222122111111112222111221221211222211111111111111111", "positions_angstrom": [[1.081, 7.354, 12.489], [4.109, 6.675, 7.148], [1.584, 4.051, 7.671], [9.196, 5.967, 12.426], [7.347, 5.696, 10.696], [2.13, 4.912, 10.72], [2.352, 7.379, 5.395], [8.678, 5.124, 7.288], [3.806, 2.039, 9.906], [1.006, 4.812, 11.925], [1.629, 8.667, 6.116], [8.176, 6.849, 11.512], [1.898, 8.822, 10.513], [1.38, 9.363, 9.086], [2.531, 6.426, 10.463], [1.655, 8.47, 7.742], [7.398, 9.168, 8.204], [8.891, 2.458, 14.18], [9.228, 9.347, 10.41], [2.285, 1.979, 13.897], [3.836, 0.393, 5.973], [2.869, 3.189, 7.203], [3.868, 3.903, 14.574], [0.127, 3.354, 7.507], [3.852, 2.39, 13.972], [7.943, 5.652, 5.924], [7.91, 9.407, 5.104], [10.313, 9.698, 9.223], [6.96, 10.434, 7.284], [9.713, 2.109, 12.917], [5.672, 6.67, 7.568], [6.789, 10.482, 5.664], [5.194, 10.15, 5.423], [2.086, 0.33, 9.088], [3.643, 7.88, 12.466], [5.534, 3.272, 6.33], [6.457, 8.076, 16.183], [0.074, 8.82, 5.628], [6.182, 8.06, 8.264], [6.534, 6.389, 6.237], [7.602, 4.289, 5.052], [2.514, 9.981, 5.721], [3.943, 3.288, 5.974], [4.581, 10.049, 10.001], [9.007, 8.393, 5.83], [2.39, 7.668, 11.529], [3.984, 0.674, 7.579], [2.973, 6.073, 6.142], [8.116, 2.613, 6.955], [3.692, 1.853, 5.219], [0.268, 5.969, 14.457], [1.633, 4.209, 9.334], [9.042, 3.619, 7.803], [3.614, 4.779, 5.32], [7.008, 1.477, 5.019], [5.912, 3.57, 10.497], [8.846, 6.849, 5.277], [3.445, 4.161, 11.293], [8.17, 3.871, 14.42], [8.65, 8.45, 7.429], [5.913, 5.393, 8.536], [3.735, 0.56, 9.164], [9.586, 10.143, 11.712], [0.247, 5.998, 12.843], [4.494, 2.966, 11.011], [6.871, 4.596, 9.64], [5.852, 9.605, 16.002], [8.245, 3.712, 9.251], [7.038, 2.917, 5.789], [7.774, 9.701, 9.685], [1.665, 5.462, 6.893], [7.093, 7.562, 12.416], [0.543, 5.979, 23.975], [9.996, 2.549, 15.517], [0.217, 5.452, 18.86], [8.183, 7.72, 21.966], [5.463, 0.724, 22.161], [6.416, 3.402, 16.516], [8.228, 2.468, 23.92], [6.952, 2.173, 19.905], [0.538, 2.479, 23.98], [3.592, 10.411, 16.509], [3.145, 8.114, 19.594], [8.482, 3.524, 16.586], [0.206, 8.808, 18.555], [0.536, 9.481, 23.981], [6.936, 4.219, 23.547], [5.979, 5.378, 17.227], [1.736, 4.113, 19.167], [9.381, 9.343, 20.166], [9.521, 2.339, 20.354], [4.435, 9.58, 20.32], [8.184, 4.217, 21.962], [8.228, 9.465, 23.926], [5.463, 4.224, 22.157], [1.685, 7.73, 23.552], [0.213, 0.727, 22.164], [5.447, 0.8, 19.71], [2.933, 7.736, 21.965], [6.623, 5.123, 19.123], [5.028, 0.982, 17.788], [8.183, 0.716, 21.968], [5.463, 7.728, 22.159], [6.309, 7.468, 17.722], [3.63, 4.392, 19.586], [0.211, 7.729, 22.165], [4.348, 2.475, 22.447], [6.934, 7.72, 23.55], [1.48, 7.002, 19.014], [7.971, 1.576, 17.484], [1.683, 0.729, 23.555], [8.233, 5.964, 23.921], [9.599, 2.474, 22.449], [5.559, 6.806, 15.529], [5.787, 2.473, 23.975], [2.979, 9.481, 23.925], [9.399, 7.185, 18.212], [4.088, 6.206, 20.255], [7.995, 3.9, 19.956], [9.595, 6.798, 16.122], [8.619, 0.728, 19.369], [10.163, 0.192, 18.142], [3.439, 8.769, 17.7], [6.426, 1.239, 16.224], [2.934, 4.227, 21.961], [2.984, 5.979, 23.916], [2.981, 2.482, 23.923], [9.601, 5.973, 22.448], [1.683, 9.427, 19.754], [0.386, 8.324, 16.468], [9.302, 5.704, 20.347], [9.597, 9.476, 22.452], [6.932, 0.719, 23.552], [4.209, 2.51, 20.225], [5.79, 5.973, 23.971], [4.351, 5.976, 22.443], [4.094, 4.792, 17.691], [0.213, 4.224, 22.163], [7.792, 1.334, 14.715], [9.239, 3.937, 18.389], [1.688, 4.227, 23.55], [4.346, 9.477, 22.45], [5.786, 9.472, 23.978], [2.934, 0.733, 21.968], [1.798, 3.351, 15.955], [6.189, 5.217, 13.495], [4.676, 1.375, 15.014], [1.571, 1.449, 19.729], [6.978, 10.041, 19.343], [2.707, 9.6, 15.021], [9.123, 7.715, 10.532], [8.012, 8.052, 15.693], [2.753, 7.194, 15.278], [2.247, 1.336, 16.921], [0.275, 10.442, 14.906], [5.58, 9.593, 12.22], [0.719, 1.607, 11.212], [7.541, 7.677, 19.704], [7.972, 5.488, 16.517], [0.355, 5.244, 16.861], [4.685, 2.271, 12.492]]}, "structure_after_r2SCAN": {"cell_angstrom": [10.5, 10.5, 29.0], "elements": "O O Si O O Si O O O O Si Si O Si O O Si Si Si O Si O O O Si Si O O O O Si Si O O O O Si O O O O O Si O Si Si O Si O O O O Si O O O O O O O O Si O Si Si Si O O Si O O O O O Hf O O O O O O Hf Hf Hf Hf O Hf Hf O O O O O O O Hf O Hf O O O O O O Hf O Hf Hf O O Hf O Hf O O O O O Hf Hf Hf O O Hf O O O Hf O O O Hf Hf O O Hf O O O O Hf Hf O O La Ba O Ba O O O O Ba O Ba Ba Ba La O O O", "tags": "10011100110111100111001010010100011010000001010000110001011001111111010121122121211112211111222221211221122211222122111111112222111221221211222211111111111111111", "positions_angstrom": [[1.131, 7.253, 12.398], [4.109, 6.675, 7.148], [1.584, 4.051, 7.671], [9.21, 5.999, 12.377], [7.308, 5.623, 10.702], [2.178, 4.902, 10.624], [2.352, 7.379, 5.395], [8.678, 5.124, 7.288], [3.677, 2.128, 9.747], [1.016, 4.729, 11.766], [1.629, 8.667, 6.116], [8.151, 6.81, 11.448], [1.939, 8.834, 10.506], [1.371, 9.358, 9.092], [2.514, 6.424, 10.33], [1.655, 8.47, 7.742], [7.398, 9.168, 8.204], [8.372, 2.353, 13.534], [9.204, 9.251, 10.438], [2.092, 1.976, 13.404], [3.836, 0.393, 5.973], [2.869, 3.189, 7.203], [3.667, 3.783, 14.318], [0.127, 3.354, 7.507], [3.659, 2.304, 13.66], [7.943, 5.652, 5.924], [7.91, 9.407, 5.104], [10.308, 9.678, 9.294], [6.96, 10.434, 7.284], [8.968, 2.199, 12.104], [5.672, 6.67, 7.568], [6.789, 10.482, 5.664], [5.194, 10.15, 5.423], [2.03, 0.339, 9.045], [3.718, 7.739, 12.364], [5.534, 3.272, 6.33], [6.177, 7.849, 15.771], [0.074, 8.82, 5.628], [6.182, 8.06, 8.264], [6.534, 6.389, 6.237], [7.602, 4.289, 5.052], [2.514, 9.981, 5.721], [3.943, 3.288, 5.974], [4.525, 10.164, 10.052], [9.007, 8.393, 5.83], [2.438, 7.626, 11.448], [3.984, 0.674, 7.579], [2.973, 6.073, 6.142], [8.116, 2.613, 6.955], [3.692, 1.853, 5.219], [0.346, 5.671, 14.267], [1.659, 4.167, 9.295], [9.042, 3.619, 7.803], [3.614, 4.779, 5.32], [7.008, 1.477, 5.019], [5.914, 3.477, 10.351], [8.846, 6.849, 5.277], [3.552, 4.247, 11.184], [7.661, 3.733, 13.969], [8.65, 8.45, 7.429], [5.913, 5.393, 8.536], [3.667, 0.597, 9.147], [9.561, 9.887, 11.832], [0.279, 5.894, 12.683], [4.472, 2.948, 10.844], [6.88, 4.554, 9.598], [5.588, 9.36, 15.487], [8.264, 3.712, 9.238], [7.038, 2.917, 5.789], [7.783, 9.691, 9.689], [1.665, 5.462, 6.893], [7.072, 7.585, 12.295], [0.233, 5.668, 23.506], [9.606, 2.366, 14.778], [-0.135, 5.117, 18.438], [7.874, 7.409, 21.497], [5.153, 0.413, 21.692], [6.17, 3.113, 16.19], [7.918, 2.157, 23.452], [6.656, 1.851, 19.361], [0.228, 2.168, 23.511], [3.155, 10.356, 16.068], [2.822, 7.82, 19.138], [8.226, 3.309, 16.071], [-0.083, 8.474, 18.164], [0.226, 9.17, 23.512], [6.626, 3.908, 23.079], [5.664, 5.098, 16.77], [1.409, 3.821, 18.711], [9.061, 9.052, 19.695], [9.212, 2.014, 19.88], [4.15, 9.245, 19.849], [7.874, 3.906, 21.494], [7.918, 9.154, 23.458], [5.153, 3.913, 21.689], [1.376, 7.419, 23.083], [-0.097, 0.416, 21.695], [5.143, 0.478, 19.246], [2.623, 7.424, 21.496], [6.286, 4.872, 18.683], [4.734, 0.704, 17.335], [7.873, 0.405, 21.499], [5.153, 7.416, 21.691], [5.972, 7.244, 17.298], [3.309, 4.092, 19.12], [-0.099, 7.418, 21.696], [4.038, 2.164, 21.978], [6.624, 7.409, 23.082], [1.183, 6.669, 18.482], [7.8, 1.22, 16.904], [1.374, 0.418, 23.086], [7.923, 5.653, 23.452], [9.289, 2.163, 21.98], [5.29, 6.59, 15.116], [5.477, 2.162, 23.506], [2.669, 9.17, 23.456], [9.096, 6.857, 17.781], [3.754, 5.903, 19.797], [7.619, 3.602, 19.497], [9.292, 6.52, 15.733], [8.332, 0.433, 18.856], [9.925, -0.144, 17.669], [3.017, 8.67, 17.269], [6.147, 0.984, 15.812], [2.624, 3.916, 21.493], [2.674, 5.668, 23.447], [2.671, 2.171, 23.455], [9.291, 5.662, 21.98], [1.344, 9.069, 19.429], [0.088, 8.007, 16.08], [8.983, 5.394, 19.899], [9.287, 9.165, 21.984], [6.622, 0.408, 23.083], [3.913, 2.211, 19.751], [5.48, 5.662, 23.503], [4.041, 5.665, 21.974], [3.773, 4.539, 17.242], [-0.097, 3.913, 21.695], [7.355, 1.149, 14.122], [8.841, 3.612, 17.962], [1.378, 3.916, 23.081], [4.036, 9.166, 21.982], [5.476, 9.161, 23.51], [2.624, 0.422, 21.5], [1.462, 3.29, 15.463], [5.712, 5.274, 12.987], [4.336, 1.168, 14.657], [1.265, 1.145, 19.282], [6.684, 9.758, 18.828], [2.192, 9.561, 14.632], [9.077, 7.618, 10.396], [7.759, 7.845, 15.335], [2.554, 7.157, 14.993], [1.895, 1.296, 16.533], [-0.414, 10.14, 14.699], [5.622, 9.684, 12.251], [0.608, 1.54, 11.258], [7.204, 7.392, 19.26], [7.648, 5.256, 16.091], [-0.174, 4.799, 16.451], [4.623, 2.203, 12.285]]}, "run_times": ["melt and quench of 2 cells with the learned potential PET-MAD, 64 runs (161 atoms): 2,527 to 5,559 s each on 4 vCPUs (AMD EPYC, Intel Xeon).", "r²SCAN relaxation, 128 runs (161 atoms): 138 to 1,475 s each on 16 vCPUs (AMD EPYC, Intel Xeon).", "HSE06 single point, 4 runs (161 atoms): 414 to 770 s each on 16 vCPUs (AMD EPYC, Intel Xeon)."]}